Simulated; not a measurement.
{"formula": "Na3Cr2VO6", "space_group": "C2/m", "property": "relaxed structure and formation energy", "method": {"name": "r²SCAN+U (U = 1 eV on Cr and 1 eV on V)", "program": "dft", "known_error": "On oxides and halides with a U in our tests, it missed measured formation enthalpies by 0.03 eV per atom and volumes by 1% on average. Its competing phases and elements may have used any of our builds. Put on one zero, their energies agreed within 0.13 meV per atom in nine of ten, but about one magnetic run in fifty ended in another state."}, "notes": ["A learned potential took the relaxation's first steps, and DFT finished it. No distortion of lower symmetry was looked for, except any that an order of spins or orbitals brings, so the crystal may be unstable against one.", "The hull is built from a list of measured and predicted phases of these elements, in the same method. Most of those were relaxed by a learned potential and then loosely by DFT, which in a few left the potential's cell as it was.", "The energies of the metals with a U, and of O₂, F₂ and Cl₂, each have a shift that is fitted to measured formation enthalpies.", "A label such as Na1 counts that element's sites, in the structure's order.", "The formation energy is relative to bcc Na, Cr's fitted energy, V's fitted energy and O₂'s fitted energy.", "In our tests on oxides, the gap in r²SCAN with a U missed measured ones by 0.5 eV on average, and was about as often too wide as too narrow.", "r²SCAN+U can choose the wrong magnetic order, or give one to a crystal that really has none."], "caution": "Some of these results are doubtful; see the notes after them.", "structure": {"cell": {"a": 5.204, "b": 8.935, "c": 5.589, "beta": 108.33}, "sites": [["Na", "2a", 0, 0, 0], ["Na", "4g", 0, 0.3332, 0], ["Cr", "4h", 0, 0.1651, 0.5], ["V", "2d", 0, 0.5, 0.5], ["O", "4i", 0.2251, 0, 0.7033], ["O", "8j", 0.234, 0.3331, 0.6981]], "relaxed_in": "r²SCAN+U (U = 1 eV on Cr and 1 eV on V)", "before_relaxation": {"source": "a calculated one from the Alexandria database", "space_group": "C2/m", "cell": {"a": 5.274, "b": 9.215, "c": 5.66, "beta": 108.11}, "sites": [["Na", "2a", 0, 0, 0], ["Na", "4g", 0, 0.3327, 0], ["Cr", "4h", 0, 0.1666, 0.5], ["V", "2d", 0, 0.5, 0.5], ["O", "4i", 0.2328, 0, 0.6984], ["O", "8j", 0.2337, 0.3308, 0.6985]]}}, "values": {"formation_energy_eV_per_atom": -2.293, "energy_above_hull_meV_per_atom": 4, "band_gap_eV": 1.36, "gap_is_direct": true, "least_direct_gap_eV": 1.36, "density_g_per_cm3": 4.31, "volume_Å3_per_atom": 10.28, "magnetic_order": "ferrimagnetic", "kind_of_order_is_decided_in_this_method": false, "net_moment_μB_per_formula_unit": 4.0, "dimensions_of_bonding": 3, "is_polar": false, "nearest_neighbours_Å": {"Cr–O": 2.0, "V–O": 2.02, "Na–O": 2.31}, "neighbours": {"Na1": "6 O (2 at 2.31 and 4 at 2.35 Å) [NaO₆ octahedron, angles 79 to 101°]", "Na2": "6 O (4 at 2.35 and 2 at 2.37 Å) [NaO₆ octahedron, angles 79 to 101°]", "Cr": "6 O (2 at 2.00 and 4 at 2.03 Å) [CrO₆ octahedron, angles 84 to 95°]", "V": "6 O (4 at 2.02 and 2 at 2.09 Å) [VO₆ octahedron, angles 84 to 96°]", "O1": "2 Cr at 2.00 Å, 1 V at 2.09 Å and 3 Na (1 at 2.31 and 2 at 2.35 Å)", "O2": "1 V at 2.02 Å, 2 Cr at 2.03 Å and 3 Na (2 at 2.35 and 1 at 2.37 Å)"}, "shortest_distances_of_other_pairs_Å": {"Cr–Cr": 2.95, "Na–Na": 2.98, "Cr–V": 2.99, "Na–Cr": 3.16, "Na–V": 3.16}, "lowest_mixture_of_other_formulas": [{"formula": "NaCrO2", "space_group": "R-3m", "share_of_atoms": 0.667, "formation_energy_eV_per_atom": -2.273, "structure_is_from": "the Materials Project"}, {"formula": "NaVO2", "space_group": "R-3m", "share_of_atoms": 0.333, "formation_energy_eV_per_atom": -2.346, "structure_is_from": "the Materials Project"}], "energy_above_that_mixture_meV_per_atom": 4}, "notes_on_the_results": {"notes": ["Through its 6 O, each Na shares edges with 6 Na, 4 Cr and 2 V, and corners with 4 Cr and 2 V. Through its 6 O, Cr shares edges with 6 Na, 3 Cr and 3 V, and corners with 6 Na. Through its 6 O, V shares edges with 6 Na and 6 Cr, and corners with 6 Na.", "The magnetic order is undecided, since the lowest states are too close to rank with confidence.", "Occupations of the d shells' natural orbitals, out of 1 for each spin, with U = 1 eV on Cr and 1 eV on V: Cr, majority 0.99 × 3, 0.31 × 2 and minority 0.24, 0.23, 0.10, 0.09 × 2; V, majority 0.98 × 2, 0.28, 0.23, 0.13 and minority 0.23, 0.21, 0.11, 0.08 × 2.", "The electrons with a U may settle in several states, and this is the lowest that a search found in this cell.", "The band gap is direct, at the zone-boundary point k = (0, 1, 0). Both edges of the gap belong to the minority spin. Here k is in the reciprocal axes of the conventional cell."]}, "run_times": {"relaxation_and_ground_state": ["The learned potential PET-OMat, first guess at the structure, which DFT may not use (12 atoms): 13 s on 4 vCPUs (AMD EPYC).", "r²SCAN+U single point, 16 runs: from 10 s (12 atoms, 60 k-points, light settings) to 35 s (24 atoms, 32 k-points, spin-polarised, light settings) on 4 vCPUs (Intel Xeon), summing to 5.8 min.", "r²SCAN+U single point, 6 runs (spin-polarised): from 9 s to 15 s (both of those: 24 atoms, 32 k-points, light settings) on 16 vCPUs, summing to 70 s.", "r²SCAN+U search for the lowest filling of the orbitals, 2 runs (12 atoms, 3×3×3 k-mesh, spin-polarised, light settings): 27 to 63 s each on 4 vCPUs (Intel Xeon).", "r²SCAN+U relaxation, 3 runs (spin-polarised): from 19 s (24 atoms, 45 k-points, 5 steps) to 54 s (12 atoms, 84 k-points, 14 steps) on 16 vCPUs (Intel Xeon), summing to 99 s.", "r²SCAN+U single point with band energies, 2 runs (12 atoms, 7×7×7 k-mesh, spin-polarised): 18 s (bands at 5 k-points) and 19 s (bands at 153 k-points) on 16 vCPUs (Intel Xeon).", "Together these used 85 vCPU-minutes."]}}